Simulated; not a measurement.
{"formula": "YFeGe3", "space_group": "Cmcm", "property": "orbital make-up of the electronic states", "method": {"name": "r²SCAN, with Löwdin's projections of the states", "program": "our DFT code", "known_error": "In our tests on 61 crystals, our DFT code and VASP agreed within 0.05 eV on a centre and 1 point on a share nine times in ten, but another choice of orbitals often changes a share by 10 to 60% of itself, and typically moves a centre by 0.1 eV, or by 0.3 for an early metal's d and 0.7 for a metal's p."}, "notes": ["Our DFT code projects the states on free atoms' orbitals, made orthogonal by Löwdin's method, and our own script averages over energy, so counts and shares are approximate.", "A shell's centre is the mean energy of the middle 80% of its filled states, over all its element's atoms, and its marks are the means around their 10% and 90% points. Its count includes its share of the bonds, so a formally empty shell has one too.", "Energies are from the Fermi level, and states are counted down to −12 eV, or −17 for Y 4d, Ge 4s and Ge 4p. A shell may have gaps between its marks, so its centre is a mean and needn't be a level. Weight in a distant band can pull a mark far out, and the centre too.", "Densities of states are of both spins, and are converged to about 5%, except beside narrow peaks and in dips. Those at the Fermi level are averaged over about 0.1 eV, so beside a steep edge they take in its tail.", "The rest of the states lies in shells that aren't named, such as most elements' outer s, or in no orbital, as between the atoms. Most metals' empty p shells aren't projected on, so their neighbours' counts and shares take in part of that weight.", "The d shell of Y is wide enough to take in part of the neighbours' states, so its weight in the filled states and at the Fermi level can be too high.", "The remaining notes are on the crystal's structure and ground state.", "r²SCAN puts the magnetic metals Cr, Fe and Co too low in energy beside many of their compounds, so one that has been made can seem unstable, most of all where that element is among its competing phases.", "r²SCAN can give a metal moments that are too large, or that the real one lacks, and can choose the wrong order."], "caution": "The crystal's structure or ground state is in some doubt; see the notes after the results.", "structure": {"cell": {"a": 6.031, "b": 10.362, "c": 5.713}, "sites": [["Y", "4c", 0, 0.3156, 0.25], ["Fe", "4a", 0, 0, 0], ["Ge", "4c", 0, 0.8046, 0.25], ["Ge", "8g", 0.2069, 0.5876, 0.25]], "relaxed_in": "r²SCAN", "starting_structure": "a guess, made by putting other elements into a known structure and scaling its cell"}, "values": {"filled_shells": {"Y 4d": {"electrons_per_atom": 2.1, "centre_eV": -3.79, "lower_mark_eV": -9.5, "upper_mark_eV": -0.9}, "Fe 3d": {"electrons_per_atom": 6.9, "centre_eV": -2.67, "lower_mark_eV": -4.7, "upper_mark_eV": -0.7}, "Ge 4s": {"electrons_per_atom": 1.4, "centre_eV": -9.29, "lower_mark_eV": -12.2, "upper_mark_eV": -4.4}, "Ge 4p": {"electrons_per_atom": 2.8, "centre_eV": -3.96, "lower_mark_eV": -8.6, "upper_mark_eV": -1.4}}, "states_at_the_fermi_level_per_eV_per_atom": 0.3, "mean_states_per_eV_per_atom_in_ranges_from_the_fermi_level": {"−1.5 to 0 eV": 0.41, "−0.3 to 0 eV": 0.22, "0 to 0.3 eV": 0.43, "0 to 1.5 eV": 0.67}, "shares_at_the_fermi_level_percent": {"Fe 3d": 38, "Ge 4p": 31, "Y 4d": 17, "Ge 4s": 8, "the rest": 5}, "states_at_the_fermi_level_per_eV_per_atom_of_its_element": {"Y 4d": 0.25, "Fe 3d": 0.58, "Ge 4s": 0.042, "Ge 4p": 0.16}}, "ground_state": {"method": "r²SCAN", "program": "our DFT code", "energy_above_hull_meV_per_atom": 166, "magnetic_order": "antiferromagnetic"}, "notes_on_the_results": {"notes": ["Within 1.5 eV of the Fermi level the density of states, per eV and atom and averaged over about 0.1 eV, is highest (0.87) at +1.40 eV. Within 1.5 eV of the Fermi level it is lowest (0.20) at −0.20 eV.", "The remaining notes are on the crystal's structure and ground state.", "The crystal's relaxation began in space group P6_3/mmc with 10 atoms in the primitive cell, and didn't keep that symmetry.", "Another structure of this formula, one built by analogy with a form of YNiGe₃, in space group Cmmm, lies 103 meV per atom below the crystal.", "A non-collinear magnetic order, of which none was calculated, is likely to be lower."]}, "run_times": {"this_property": ["Our DFT code, r²SCAN single point with density of states (20 atoms, 144 k-points, 924-point k-mesh for the density of states, spin-polarised): 7.4 min on 16 vCPUs (Intel Xeon)."]}}